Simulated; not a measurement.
{"material": "amorphous SiO₂/largely crystalline HfO₂ with an oxide layer of 75% Pm and 25% Eu", "family": "dipole layers between amorphous silica and largely crystalline hafnia", "design": {"dopant": "Eu", "codopant": "Pm", "share": 75}, "added_cations_1e14_per_cm2": {"Eu": 1.81, "Pm": 5.44}, "method": "Learned potentials made this structure. NEP89 quenched the two films, and PET-MAD relaxed them, and then, with every mass set to 25 u, melted the middle of the stack at 5000 K, held it at 3200 K for 4.5 ps, cooled it to 1400 K in 9 ps and then to 100 K, and relaxed it. r²SCAN in VASP at 420 eV (PAW, Γ point, dipole correction) then relaxed it for up to 12 steps, towards 0.12 eV/Å. Atoms tagged 0 stayed where the potentials put them, and those tagged 2 moved as one body. A threshold shift is the vacuum step of a blank, which is the same stack with a layer of HfO₂, less this stack's. The learned potential is poor for open 4f shells, so it melted Y in place of Eu, and only the DFT relaxation tells the two apart. There Eu is trivalent, with its 4f electrons held in the core, so their levels are left out of the gap. The learned potential is poor for open 4f shells, so it melted La in place of Pm, and only the DFT relaxation tells the two apart. There Pm is trivalent, with its 4f electrons held in the core, so their levels are left out of the gap. Our DFT code has no PAW file of Eu, Gd or Yb with 4f in the core, so VASP calculated these cells. The undoped ones are our DFT code's.", "check_against_measurements": "This method missed its check: for six elements, differences between mean shifts were 0.32 V off, where 0.25 was allowed and predicting no change gives 0.44. That supports a large change's direction, and not its size. The other quantities are unchecked. No measured shift was compared for Eu. No measured shift was compared for Pm.", "limits": "There is no silicon channel, gate metal or fixed charge, and the layer was put at the interface by hand. The potentials have no explicit long-range electrostatics. PET-MAD's energies favour large dipoles more than r²SCAN's do, so it probably exaggerates differences between layers. The slab's free faces can set its gap. The melt's height is fixed by an assumed volume for each oxide, which the added thickness mostly repeats.", "note": "This is one small glass. Its step scatters from glass to glass by 0.6 to 1.2 V, depending on the layer, so only the mean of many is a prediction. A state's shares are of its weight inside VASP's PAW spheres, and another division would give other shares.", "caution": "Some of these results are doubtful; see the notes after them.", "zero_of_the_shifts": "The blank only adds HfO₂ to HfO₂, which should shift nothing, yet its vacuum step lies 0.26 ± 0.05 V from that of the stack with no layer, for an unknown cause. So the zero of these shifts is unsure by about that much, and those from the blank were mostly more negative than the measured ones.", "threshold_shift_of_all_cells_V": {"mean": -0.5, "standard_error": 0.063, "cells": 128, "mean_from_the_stack_with_no_layer": -0.236}, "r2SCAN": {"vacuum_step_hafnia_less_silica_eV": -1.603, "slab_gap_eV": 4.322, "highest_filled_state_shares": {"Si": 0.0, "O": 0.91, "Hf": 0.05, "Eu": 0.01, "Pm": 0.03}, "lowest_empty_state_shares": {"Si": 0.0, "O": 0.15, "Hf": 0.76, "Eu": 0.02, "Pm": 0.07}, "threshold_shift_V": -0.314, "largest_force_left_eV_per_angstrom": 0.416, "dopants": {"Eu": {"effective_coordination_number": 4.27, "oxygen_bond_angstrom": 2.232, "share_of_its_oxygens_on_Si": 0.44, "share_of_its_oxygens_on_Hf": 0.33}, "Pm": {"effective_coordination_number": 5.27, "oxygen_bond_angstrom": 2.37, "share_of_its_oxygens_on_Si": 0.29, "share_of_its_oxygens_on_Hf": 0.57}}, "Si_O_Si_bridges": 44, "oxygens_on_one_Si": 8, "O_O_bonds": 0}, "structure_from_the_learned_potentials": {"cell_angstrom": [10.5, 10.5, 29.0], "elements": "Si Si O O Si O Si O O O O O Si O O O Si O O O O Si O O Si O O O O O Si O O O O O O Si O O Si O O O Si O O O O O O Si O Si O O O Si O Si Si O Si Si Si Si Si O Si O Si O O O O Hf O Hf O O Hf O O Hf Hf Hf O Hf Hf O Hf O O O O O O O O Hf Hf O O O Hf Hf O Hf O O O O O Hf O O Hf Hf O O O Hf O O O O O Hf O O O Hf Hf O O O O Hf Hf Hf O O O O O Eu O O O Pm Eu Pm Pm Pm O O O O Pm O Pm O O O", "tags": "11101100101010010100111100111001100011101110011100100000011110100000011022212222111112112111122221212221221222112112221111211121112221221121212111111111111111111111", "positions_angstrom": [[0.828, 8.075, 10.214], [10.154, 5.29, 12.199], [9.775, 7.795, 9.708], [8.092, 8.083, 7.584], [0.226, 2.902, 8.856], [0.987, 8.189, 11.818], [3.524, 4.917, 7.609], [3.116, 3.634, 6.665], [4.254, 8.509, 10.065], [4.098, 6.416, 5.118], [1.148, 5.071, 11.512], [0.769, 2.7, 5.688], [1.7, 5.238, 9.943], [2.774, 8.664, 6.088], [2.64, 6.227, 7.25], [7.797, 1.669, 9.417], [5.498, 5.743, 5.75], [0.491, 4.444, 9.233], [1.29, 6.825, 5.162], [4.812, 10.078, 5.682], [3.517, 0.602, 10.566], [5.205, 4.624, 11.699], [1.712, 6.816, 9.721], [4.351, 3.234, 11.415], [6.309, 0.128, 5.876], [5.06, 5.32, 7.256], [2.292, 7.212, 14.153], [4.48, 6.051, 11.225], [3.079, 4.678, 9.194], [6.863, 2.955, 7.319], [2.055, 2.389, 6.645], [5.289, 1.947, 9.297], [2.902, 3.382, 15.262], [10.346, 6.828, 7.503], [1.585, 2.335, 8.203], [8.13, 5.674, 8.597], [10.027, 1.731, 14.238], [8.842, 1.304, 10.599], [5.503, 4.805, 13.282], [6.619, 6.899, 5.694], [8.968, 2.636, 13.453], [10.246, 1.983, 10.092], [6.693, 7.07, 10.27], [3.594, 10.123, 8.117], [2.75, 7.057, 5.857], [8.903, 5.598, 11.169], [6.546, 4.518, 10.708], [8.734, 10.258, 10.961], [6.418, 1.572, 5.117], [9.166, 7.465, 5.262], [8.427, 2.012, 12.039], [3.431, 10.082, 6.51], [10.021, 4.987, 5.751], [7.791, 7.989, 5.976], [2.642, 0.963, 6.147], [6.151, 4.342, 5.142], [6.517, 0.387, 7.461], [5.208, 7.486, 10.908], [1.67, 9.364, 9.676], [3.255, 9.768, 9.649], [4.718, 1.715, 10.819], [9.66, 3.036, 7.672], [7.569, 5.666, 10.196], [9.029, 7.041, 8.423], [10.364, 6.546, 5.892], [6.956, 3.012, 5.686], [6.589, 1.735, 8.346], [8.534, 3.008, 5.29], [9.867, 3.431, 6.097], [7.701, 3.004, 14.406], [0.939, 7.702, 13.361], [7.341, 9.453, 5.423], [5.958, 7.42, 23.877], [8.351, 9.169, 21.87], [3.151, 0.419, 23.825], [5.383, 4.042, 18.362], [5.629, 2.17, 22.066], [9.768, 0.416, 22.355], [5.958, 0.42, 23.878], [3.101, 9.171, 21.868], [0.256, 7.362, 18.567], [9.488, 3.915, 20.23], [7.305, 9.21, 14.252], [2.938, 2.151, 19.749], [0.261, 3.892, 18.564], [7.102, 9.169, 23.455], [1.499, 2.2, 18.107], [8.218, 2.151, 19.802], [4.516, 7.42, 22.351], [1.371, 9.128, 18.362], [2.822, 9.183, 19.812], [0.647, 0.21, 16.475], [9.431, 2.185, 18.208], [5.629, 5.669, 22.065], [3.1, 2.171, 21.868], [0.709, 0.416, 23.881], [3.1, 5.673, 21.868], [6.969, 0.642, 19.3], [8.399, 3.921, 23.829], [7.987, 5.761, 19.741], [1.854, 5.667, 23.456], [5.958, 3.921, 23.879], [0.379, 9.168, 22.068], [1.415, 5.616, 18.269], [7.103, 5.669, 23.456], [1.854, 2.167, 23.455], [7.842, 6.74, 15.445], [7.103, 2.169, 23.456], [0.708, 3.918, 23.883], [3.149, 3.92, 23.824], [6.899, 7.487, 19.908], [4.225, 7.411, 20.047], [8.35, 2.171, 21.871], [5.325, 7.421, 18.238], [3.986, 5.511, 18.111], [3.15, 7.42, 23.827], [9.766, 7.417, 22.356], [4.517, 3.921, 22.351], [4.235, 0.35, 20.163], [4.412, 2.205, 18.321], [6.547, 9.05, 17.956], [2.819, 5.628, 19.806], [0.378, 5.668, 22.069], [6.603, 5.798, 18.109], [1.736, 3.854, 20.017], [9.409, 7.42, 20.177], [0.378, 2.168, 22.07], [5.287, 0.277, 18.042], [4.262, 3.975, 20.23], [1.696, 7.37, 20.056], [0.71, 7.417, 23.88], [1.855, 9.166, 23.454], [9.766, 3.917, 22.356], [9.338, 5.634, 18.25], [8.399, 7.42, 23.83], [8.4, 0.418, 23.828], [3.935, 9.238, 18.089], [7.962, 9.195, 19.615], [4.518, 0.421, 22.352], [0.282, 0.425, 18.484], [5.629, 9.17, 22.065], [9.43, 0.381, 20.186], [8.35, 5.672, 21.87], [7.004, 3.776, 19.575], [9.334, 9.142, 18.144], [1.037, 2.233, 15.679], [6.071, 3.696, 16.519], [5.148, 0.69, 16.148], [10.326, 6.48, 13.312], [5.881, 7.212, 14.403], [7.064, 9.997, 12.29], [2.344, 5.48, 15.965], [9.052, 8.81, 15.623], [8.265, 4.684, 16.119], [5.642, 1.087, 11.989], [9.76, 4.036, 13.117], [0.212, 4.076, 16.442], [4.525, 7.332, 16.28], [2.228, 8.999, 16.02], [0.634, 7.421, 16.541], [5.264, 2.582, 14.718], [5.632, 8.278, 12.255], [0.423, 8.943, 14.26], [1.706, 0.481, 19.967]]}, "structure_after_r2SCAN": {"cell_angstrom": [10.5, 10.5, 29.0], "elements": "Si Si O O Si O Si O O O O O Si O O O Si O O O O Si O O Si O O O O O Si O O O O O O Si O O Si O O O Si O O O O O O Si O Si O O O Si O Si Si O Si Si Si Si Si O Si O Si O O O O Hf O Hf O O Hf O O Hf Hf Hf O Hf Hf O Hf O O O O O O O O Hf Hf O O O Hf Hf O Hf O O O O O Hf O O Hf Hf O O O Hf O O O O O Hf O O O Hf Hf O O O O Hf Hf Hf O O O O O Eu O O O Pm Eu Pm Pm Pm O O O O Pm O Pm O O O", "tags": "11101100101010010100111100111001100011101110011100100000011110100000011022212222111112112111122221212221221222112112221111211121112221221121212111111111111111111111", "positions_angstrom": [[0.832, 8.036, 10.134], [10.075, 5.238, 12.139], [9.764, 7.772, 9.709], [8.092, 8.083, 7.584], [0.217, 2.859, 8.854], [1.088, 8.108, 11.717], [3.524, 4.917, 7.609], [3.116, 3.634, 6.665], [4.191, 8.475, 10.024], [4.098, 6.416, 5.118], [1.103, 5.055, 11.502], [0.769, 2.7, 5.688], [1.679, 5.2, 9.93], [2.774, 8.664, 6.088], [2.64, 6.227, 7.25], [7.859, 1.606, 9.304], [5.498, 5.743, 5.75], [0.456, 4.395, 9.262], [1.29, 6.825, 5.162], [4.812, 10.078, 5.682], [3.485, 0.562, 10.572], [5.153, 4.593, 11.603], [1.684, 6.763, 9.635], [4.276, 3.212, 11.367], [6.309, 0.128, 5.876], [5.06, 5.32, 7.256], [2.306, 7.004, 13.976], [4.407, 6.011, 11.164], [3.061, 4.649, 9.182], [6.863, 2.955, 7.319], [2.055, 2.389, 6.645], [5.329, 1.886, 9.357], [3.05, 3.271, 14.953], [10.346, 6.828, 7.503], [1.585, 2.335, 8.203], [8.13, 5.674, 8.597], [10.076, 1.555, 13.825], [8.857, 1.192, 10.488], [5.52, 4.763, 13.17], [6.619, 6.899, 5.694], [8.941, 2.497, 13.24], [10.278, 1.87, 10.047], [6.62, 7.038, 10.238], [3.594, 10.123, 8.117], [2.75, 7.057, 5.857], [8.818, 5.568, 11.138], [6.471, 4.478, 10.597], [8.736, 10.156, 10.88], [6.418, 1.572, 5.117], [9.166, 7.465, 5.262], [8.326, 1.97, 11.834], [3.431, 10.082, 6.51], [10.021, 4.987, 5.751], [7.791, 7.989, 5.976], [2.642, 0.963, 6.147], [6.151, 4.342, 5.142], [6.517, 0.387, 7.461], [5.134, 7.452, 10.863], [1.632, 9.346, 9.596], [3.214, 9.749, 9.625], [4.669, 1.683, 10.841], [9.66, 3.036, 7.672], [7.508, 5.642, 10.147], [9.029, 7.041, 8.423], [10.364, 6.546, 5.892], [6.956, 3.012, 5.686], [6.589, 1.735, 8.346], [8.534, 3.008, 5.29], [9.867, 3.431, 6.097], [7.676, 2.719, 14.222], [0.976, 7.573, 13.222], [7.341, 9.453, 5.423], [5.84, 7.123, 23.442], [8.232, 8.872, 21.434], [3.033, 0.122, 23.389], [5.317, 3.765, 17.989], [5.511, 1.873, 21.63], [9.649, 0.119, 21.92], [5.84, 0.124, 23.442], [2.983, 8.874, 21.432], [0.194, 7.052, 18.205], [9.415, 3.611, 19.816], [7.349, 8.912, 14.126], [2.857, 1.882, 19.334], [0.202, 3.607, 18.164], [6.984, 8.872, 23.019], [1.448, 1.96, 17.741], [8.155, 1.869, 19.375], [4.398, 7.123, 21.915], [1.249, 8.826, 18.012], [2.731, 8.915, 19.402], [0.793, -0.0, 16.154], [9.379, 1.897, 17.8], [5.511, 5.372, 21.63], [2.982, 1.874, 21.432], [0.591, 0.12, 23.445], [2.982, 5.376, 21.433], [6.902, 0.39, 18.83], [8.281, 3.624, 23.394], [7.903, 5.489, 19.331], [1.736, 5.37, 23.02], [5.84, 3.624, 23.443], [0.261, 8.872, 21.632], [1.342, 5.322, 17.897], [6.985, 5.372, 23.02], [1.736, 1.871, 23.02], [7.824, 6.36, 15.124], [6.985, 1.872, 23.02], [0.59, 3.621, 23.448], [3.031, 3.623, 23.388], [6.839, 7.237, 19.488], [4.144, 7.135, 19.635], [8.232, 1.874, 21.435], [5.256, 7.155, 17.876], [3.897, 5.216, 17.697], [3.032, 7.123, 23.391], [9.648, 7.12, 21.92], [4.399, 3.624, 21.916], [4.146, 0.062, 19.753], [4.348, 1.932, 17.946], [6.429, 8.787, 17.57], [2.738, 5.333, 19.396], [0.26, 5.371, 21.633], [6.495, 5.53, 17.769], [1.662, 3.579, 19.632], [9.325, 7.124, 19.767], [0.26, 1.871, 21.635], [5.205, 0.023, 17.617], [4.178, 3.699, 19.822], [1.631, 7.073, 19.661], [0.592, 7.121, 23.445], [1.737, 8.87, 23.019], [9.648, 3.62, 21.921], [9.25, 5.332, 17.854], [8.281, 7.123, 23.394], [8.281, 0.121, 23.392], [3.821, 9.009, 17.665], [7.885, 8.938, 19.154], [4.4, 0.124, 21.917], [0.24, 0.175, 18.059], [5.51, 8.874, 21.629], [9.334, 0.078, 19.753], [8.232, 5.375, 21.435], [6.944, 3.489, 19.166], [9.235, 8.812, 17.673], [1.15, 2.022, 15.248], [6.106, 3.404, 16.23], [5.072, 0.504, 15.745], [10.249, 6.465, 13.208], [5.901, 7.007, 14.201], [7.056, 9.944, 12.282], [2.401, 5.308, 15.7], [9.099, 8.246, 15.316], [8.23, 4.358, 15.838], [5.529, 1.106, 12.096], [9.64, 3.983, 13.039], [0.165, 3.801, 16.072], [4.439, 7.062, 15.942], [2.17, 8.718, 15.789], [0.627, 7.086, 16.209], [5.207, 2.453, 14.441], [5.524, 8.221, 12.229], [0.475, 8.813, 14.118], [1.633, 0.21, 19.54]]}, "notes_on_the_results": {"known_limit": "Where our DFT code holds a lanthanide's 4f shell in the core, it uses pslibrary's PAW files with an added f projector. That projector was set by agreement with VASP, so a repeat in VASP isn't wholly independent. "}, "run_times": ["melt and quench of 2 cells with the learned potential PET-MAD, 64 runs (164 atoms): 1,916 to 7,999 s each on 4 vCPUs (AMD EPYC, Intel Xeon).", "r²SCAN relaxation in VASP, 128 runs (164 atoms): 861 to 7,116 s each on 16 vCPUs (AMD EPYC, Intel Xeon).", "HSE06 single point in VASP, 4 runs (164 atoms): 1,146 to 2,007 s each on 16 vCPUs (AMD EPYC)."]}